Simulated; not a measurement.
{"formula": "BaMg3TiN4", "space_group": "Cm", "property": "point defect", "of": {"defect": "Ba vacancy"}, "method": {"name": "r²SCAN supercell at one k-point, searched from several starting structures in PBEsol, corrected for its size, and set against HSE06's band edges", "program": "VASP 6.6.1, with our DFT code for the band edges and the permittivity, our DFT code for the search for higher spins, and pydefect 0.10.1 for the correction", "known_error": "This sort of defect wasn't checked systematically, but donors' levels deeper than 0.1 eV were 0.4 eV from measured ones on average, and anion vacancies' 0.6 eV, and localised holes were up to 0.8 eV too deep; formation energies were 0.5 eV off for Schottky and Frenkel pairs, nearly all in halides, and a like calculation of neutral oxygen vacancies was 0.8 eV off."}, "notes": ["Charges from +4 to −2 were calculated, in a supercell of 72 atoms whose images lie 11.0 Å apart. There, at one mean-value k-point, away from Γ, VASP relaxed 36 defect structures with PBEsol, and then, with r²SCAN, the best at each charge that the defect held. A relaxation stops, often at its first step in the second functional, once it is predicted to gain under 4 meV more in the first or 8 meV in the second, and that gain is counted. One that runs out of steps may have up to 50 meV left. The size correction (after Kumagai and Oba) uses a static permittivity of 14.8 to 17.2 by axis.", "At a charge of 0 or above, the vacancy's holes can bond the anions around it in many ways. So further starting structures brought those anions together, or moved one towards the empty site. The most promising new structures, if any, were also relaxed in r²SCAN, and count where it finds them clearly lower. A still lower one isn't ruled out.", "The remaining notes are on the crystal's structure and ground state.", "The gap in r²SCAN is typically 20 to 30% too narrow, by our tests."], "caution": "Some of these results are doubtful; see the notes after them.", "structure": {"cell": {"a": 11.807, "b": 3.516, "c": 8.434, "beta": 134.28}, "sites": [["Ba", "2a", 0, 0, 0], ["Mg", "2a", 0.1848, 0, 0.5553], ["Mg", "2a", 0.3748, 0, 0.1948], ["Mg", "2a", 0.651, 0, 0.8303], ["Ti", "2a", 0.8204, 0, 0.4572], ["N", "2a", 0.2541, 0, 0.8546], ["N", "2a", 0.4044, 0, 0.6183], ["N", "2a", 0.62, 0, 0.3696], ["N", "2a", 0.7781, 0, 0.1967]], "relaxed_in": "r²SCAN", "starting_structure": "a calculated one, made by putting other elements into a structure from the Materials Project or the Crystallography Open Database and relaxing it with the learned potential PET-OMat"}, "values": {"host_band_gap_eV": 3.33, "stable_charges": null, "transition_levels": [{"charges": "0/-1", "above_valence_band_eV": null, "below_conduction_band_eV": null}, {"charges": "-1/-2", "above_valence_band_eV": 0.91, "below_conduction_band_eV": 2.42, "kind": "hole localised at the defect"}], "formation_energy_with_fermi_level_at_valence_band_top_eV": {"+2": 3.71, "0": null, "-1": 4.87, "-2": 5.78}, "formation_energy_with_fermi_level_in_mid_gap_eV": 2.45, "growth_for_these_energies": {"favours_the_defect": "most", "chemical_potentials_from_elements_at_0_K_eV": {"Ba": -0.79}, "in_equilibrium_with": ["N₂ gas at 1000 K and 1 bar", "solid Mg₃N₂ from the Materials Project", "solid MgTiN₂ from the Materials Project"]}, "opposite_growth": {"chemical_potentials_from_elements_at_0_K_eV": {"Ba": 0.0}, "in_equilibrium_with": ["elemental Ba"], "adds_to_formation_energy_eV": 0.79}, "unpaired_electrons": {"-1": 1, "-2": 0}, "capture_of_a_carrier": {"charge_before": -1, "captures": "electron", "zero_phonon_line_eV": 2.42, "relaxation_energy_eV": 0.5, "mean_phonon_energy_meV": 58, "huang_rhys_factor": 8.7, "classical_barrier_to_nonradiative_capture_eV": 1.82, "emission_peak_if_radiative_eV": 1.92, "emission_width_at_300_K_eV": 0.45}}, "ground_state": {"method": "r²SCAN", "program": "our DFT code", "energy_above_hull_meV_per_atom": 0, "magnetic_order": "none"}, "notes_on_the_results": {"notes": ["Aligned by the mean electrostatic potential, HSE06's valence-band top lies 0.51 eV below r²SCAN's, and its conduction-band bottom 0.21 eV above r²SCAN's, whose gap is 2.61 eV with the supercell's settings. Unless it is said below, a deep level stays put while those edges move, so its depth changes by that edge's shift.", "The level (0/−1) isn't given: a further hole may well be held like the one before it, but this method can't show how deeply. At the level (−1/−2) the hole is localised on a single N (one with 1 Ba and 4 Mg neighbours). Its energy is taken from the orbital that it empties, in the distorted cell with that orbital filled, since r²SCAN would spread it out, and moves with the valence-band top from r²SCAN to HSE06.", "At a charge of −2, its 8 nearest N (at first 2.84 to 3.11 Å away) move about 0.1 Å outwards, its 7 nearest Mg (at first 3.29 to 3.45 Å away) move about 0.05 Å inwards, and its 3 nearest Ti (at first 3.45 Å away) move about 0.05 Å inwards. At a charge of +2, with two unpaired electrons and 85% of the atoms' spin on two N, one N atom nearby moves 1.4 Å towards the site, and then has 1 N at 1.29 Å, while one other N atom moves 1.2 Å towards the site. At a charge of −1 the defect has the localised hole. 63% of its orbital is on one N, with 6% on another N nearby. The first N's 4 bonds to Mg, of 2.01 to 2.11 Å, lengthen by between 0.04 and 0.09 Å, and its bond to Ba, of 2.76 Å, lengthens by 0.12 Å.", "Where a closed shell's last filled and first empty orbitals lay close in energy and were at least partly localised, our DFT code relaxed it in r²SCAN both without spin and as a triplet. For the charge of +2, where they lay 0.46 eV apart, the triplet was then relaxed in VASP too, and there it lies 0.53 eV lower than the closed shell, and so takes its place. No state with opposed spins and no net moment was sought.", "At a charge of −1 the defect can capture an electron from the conduction-band bottom, which frees 2.42 eV. The atoms then move, by 1.9 amu^½ Å in mass-weighted distance, and give 0.50 eV to phonons, so the emission peaks at 1.92 eV. Of that relaxation, 0.20 eV is the correction for the cell's size, mostly for the ions' polarisation beyond it. The motion and its forces are only those within the cell. By the forces that set off that motion, the phonons' mean energy is 58 meV, and so the Huang–Rhys factor is 8.7. That makes the band 0.40 eV wide at half its height in the cold, and 0.45 eV at 300 K. The two states' parabolas cross 1.8 eV up, which is the classical barrier to capture without light. Any error in HSE06's gap passes into these energies. Stiff modes rule the phonons' mean energy, so the Huang–Rhys factor is a lower bound. In our tests in GaN, this method's emission peaks were 0.15 to 0.9 eV too low.", "These further numbers aren't settled. States at a charge of +3 and 0 aren't counted, since this method can't put a further, loosely held hole on the same footing as the trapped first one. If they are counted, then by r²SCAN's own states, at +4, +3, +2, +1, 0, −1 and −2, without the trapped one, (0/−1) lies 0.99 eV inside the valence band, (+3/+2) lies 0.18 eV above the valence-band top and (+2/−2) lies 0.52 eV above the valence-band top. A carrier in a wide orbital is counted from its band edge there, and moves with it from r²SCAN to HSE06. The energy of so spread a hole depends on the cell. At its one k-point, the perfect crystal's highest filled level lies 0.15 eV below the valence-band top.", "With the Fermi level at the valence-band top, Mg on Ba's site and a distant vacancy of Mg together cost 0.8 eV less, so there this vacancy may turn into such a pair. By this method a hole also traps itself in the perfect crystal, by 0.18 eV, so no more than the rest of its depth binds it to the defect. Whether a charge more positive than 0 is stable isn't known, since that turns on an energy that this method can't give.", "These numbers aren't settled, and are only for information. The charges that came out stable are +2, −1 and −2. With the Fermi level at the valence-band top, the formation energy came out at 4.35 eV at a charge of +1 and 4.80 eV or less at 0. A bound isn't a run's energy, but that of the next charge with a weakly bound carrier added. Counted from the valence-band top, the runs put the level (+2/−1) at 0.39 eV.", "N₂ is taken as no richer than at 1000 K and 1 bar, and all else is at 0 K. With the Fermi level less than 0.44 eV below the conduction-band bottom its energy is below zero, so it would form until it had pushed the Fermi level back.", "Each charge's spin was chosen at a k-point that splits degenerate levels, and in PBEsol unless another came close there or a triplet was run as above, so a higher one may be the true one. Only the nearest neighbours are listed, so longer bonds may be left out. HSE06 often makes so wide a gap too narrow, by a few tenths of an eV or, in the widest, by over 2 eV, so levels may lie further from one edge or both than is given, and one just inside the true gap may be missed. The edges' error also passes into the formation energies of charged states, and of those with a shallow or localised carrier."]}, "run_times": {"this_property": ["Our DFT code, r²SCAN single point (9 atoms, 81 k-points): 16 s on 4 vCPUs (Intel Xeon).", "Our DFT code, HSE06 single point with band energies (9 atoms, 81 k-points, bands at 8 k-points): 83 s on 16 vCPUs (AMD EPYC).", "Our DFT code, r²SCAN single point with band energies (9 atoms, 192 k-points, bands at 4 k-points): 18 s on 4 vCPUs (Intel Xeon).", "Our DFT code, r²SCAN DFPT Γ-point phonons, permittivity and Born charges with their ground state (9 atoms, 144 k-points, further k-points of its own for the field's response): 22 s on 16 vCPUs (AMD EPYC).", "pydefect, finite-size charge corrections, 37 runs: 1 to 4 s each on 4 vCPUs (AMD EPYC), summing to 83 s.", "Our DFT code, r²SCAN relaxation of a supercell's atoms, to compare its spins, 2 runs (71 atoms, 1 k-point): 62 s (3 steps) and 2.9 min (spin-polarised, 5 steps) on 4 vCPUs (Intel Xeon).", "Its runs, timed or not, include those on the perfect crystal, and any on an element, but not those behind its hull of competing phases."]}}